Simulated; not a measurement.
{"conductor": "TaSi2 (C40)", "space_group": "P6_222 (180)", "shape": "a free-standing (10-10) film with both faces ending in Si that, as cut, lies 0.66 Å above the next layer, of Si", "atoms_in_the_bare_cut's_repeat": "Ta8Si18", "nominal_thickness_nm_at_r²SCAN's_lattice": 1.2, "series": ["The (10-10) films of TaSi2 (C40) with both faces ending in Si that, as cut, lies 0.66 Å above the next layer, of Si", "Conductors' bare films of about 1.15 nm in thickness"], "about": "The ballistic conductance counts the channels that are open along the current, with the atoms at rest. It's the most that this perfect periodic structure could pass, with ideal contacts, and isn't a resistivity: a real line conducts far less once it's longer than a mean free path, and roughness can scatter its surface's states most.", "method": "Plane-wave PAW DFT in VASP, in r²SCAN, PBEsol, RPBE and PBEsol+SOC, at 450 eV, with the datasets Si and Ta_pv, about 15 Å of vacuum and no dipole correction. The structure is r²SCAN's, and in PBEsol and RPBE it's scaled evenly to that method's own bulk volume, without being relaxed again. PBEsol+SOC adds spin–orbit coupling to PBEsol's converged potential, without further self-consistency. The self-consistent run, which gives the work function, has a Gaussian smearing of 0.06 eV, and k-points that span 60 Å or more. In its fixed potential we took the bands and their slopes at 70 k-points in r²SCAN. Our own script then continued each level linearly across its cell of that mesh, found the chemical potential at 300 K, and averaged the number of open channels over the electrons' energies. The bulk's values are calculated likewise, along the same direction. The nominal thickness is that of a layer that holds the conductor's atoms at the bulk's mean volume for an atom. The excess energy is at 0 K, over as much of the bulk crystal as its atoms make, with the rest as diamond Si. That is a lower bound, as the conductor may form a richer compound before it can stand beside that element. 1 fΩ m² is 10⁻¹⁵ Ω m², and one quantum is 77.5 µS.", "structure_found_by": "It's a flat cut through the crystal. It keeps r²SCAN's bulk lattice along its plane, in the shortest repeat. PBEsol relaxed all its atoms, both as cut and from a shaken start with no symmetry. The shaken one ended no lower, to within 8 meV, so r²SCAN then relaxed the other. Longer repeats and other packings weren't searched, so it needn't be the lowest form, and a real film might reconstruct or break up. r²SCAN's relaxation has 0.1 eV of smearing, and k-points that span 40 Å or more. With those it also tried a start with parallel moments and one with mixed signs. No moment of 0.1 μB stayed that lowers the cell by 3 meV, so the final runs start with no spin.", "tests": "Our sums gave free electrons' exact conductance within 1% in one, two and three dimensions, but they can miscount at a node or a small gap, usually upwards, unless the mesh there is very fine. Several metals' bulk conductances are within about 1% of those that a second code, our DFT code, gave by another method, and CoSi's and CuAl2's within 3%. A finer mesh moved most tested bulks' by at most about 1%. In seven films, of Cu, Ru, Mo, NiAl, MoP, CoSi and NbAs, a cutoff of 600 eV, 5 Å more vacuum, denser k-points or a finer mesh for the bands moved r²SCAN's conductance by at most 1.1%, its excess energy by 0.4% and its work function by 0.03 eV (0.7%). ", "lab_check": "The conductance hasn't been checked against measurements. The work functions missed our check, on 24 clean faces of ten elements, in films of 1.5 nm or more, against Derry, Kern and Worth's recommended values (as arXiv:1902.07811 quotes them). On average r²SCAN's were 0.28 eV (5.9%) off, PBEsol's 0.20 eV (4.2%) and RPBE's 0.41 eV (8.7%), mostly too low, where our mark was 5%. Their changes between faces were 38 to 43% off, against a mark of 35%, though about 89% had the right sign.", "results": {"r²SCAN": {"ballistic_conductance_along": {"[1-210]": {"in_quanta_of_2e2_over_h_per_nm_of_width": 4.04, "per_area_of_the_cross_section_per_fOhm_m2": 0.262, "the_bulk's_per_fOhm_m2": 0.373, "over_the_bulk's": 0.702, "quanta_with_the_chemical_potential_shifted_by_eV": {"-0.2": 3.8, "-0.1": 3.59, "+0.1": 4.63, "+0.2": 3.83}, "conductivity_over_the_bulk's_if_all_states_had_one_lifetime": 0.379}, "[0001]": {"in_quanta_of_2e2_over_h_per_nm_of_width": 5.71, "per_area_of_the_cross_section_per_fOhm_m2": 0.37, "the_bulk's_per_fOhm_m2": 0.333, "over_the_bulk's": 1.11, "quanta_with_the_chemical_potential_shifted_by_eV": {"-0.2": 2.47, "-0.1": 4.36, "+0.1": 5.59, "+0.2": 4.94}, "conductivity_over_the_bulk's_if_all_states_had_one_lifetime": 0.369}}, "density_of_states_at_the_chemical_potential_per_eV_and_atom_of_the_conductor": 0.498, "the_bulk's_density_of_states": 0.301, "work_function_eV": 4.51, "excess_energy_eV_per_atom": 0.313, "excess_energy_per_nominal_surface_J_m2": 2.08}, "PBEsol": {"lengths_scaled_by": 0.9975, "ballistic_conductance_along": {"[1-210]": {"in_quanta_of_2e2_over_h_per_nm_of_width": 4.03, "per_area_of_the_cross_section_per_fOhm_m2": 0.261, "the_bulk's_per_fOhm_m2": 0.374, "over_the_bulk's": 0.699, "quanta_with_the_chemical_potential_shifted_by_eV": {"-0.2": 3.89, "-0.1": 3.79, "+0.1": 4.74, "+0.2": 4.12}, "conductivity_over_the_bulk's_if_all_states_had_one_lifetime": 0.373}, "[0001]": {"in_quanta_of_2e2_over_h_per_nm_of_width": 5.94, "per_area_of_the_cross_section_per_fOhm_m2": 0.386, "the_bulk's_per_fOhm_m2": 0.344, "over_the_bulk's": 1.12, "quanta_with_the_chemical_potential_shifted_by_eV": {"-0.2": 2.7, "-0.1": 4.37, "+0.1": 5.88, "+0.2": 5.12}, "conductivity_over_the_bulk's_if_all_states_had_one_lifetime": 0.399}}, "density_of_states_at_the_chemical_potential_per_eV_and_atom_of_the_conductor": 0.521, "the_bulk's_density_of_states": 0.326, "work_function_eV": 4.49, "excess_energy_eV_per_atom": 0.318, "excess_energy_per_nominal_surface_J_m2": 2.13}, "RPBE": {"lengths_scaled_by": 1.0097, "ballistic_conductance_along": {"[1-210]": {"in_quanta_of_2e2_over_h_per_nm_of_width": 4.09, "per_area_of_the_cross_section_per_fOhm_m2": 0.262, "the_bulk's_per_fOhm_m2": 0.37, "over_the_bulk's": 0.709, "quanta_with_the_chemical_potential_shifted_by_eV": {"-0.2": 3.69, "-0.1": 3.64, "+0.1": 4.53, "+0.2": 3.96}, "conductivity_over_the_bulk's_if_all_states_had_one_lifetime": 0.367}, "[0001]": {"in_quanta_of_2e2_over_h_per_nm_of_width": 6.03, "per_area_of_the_cross_section_per_fOhm_m2": 0.387, "the_bulk's_per_fOhm_m2": 0.333, "over_the_bulk's": 1.16, "quanta_with_the_chemical_potential_shifted_by_eV": {"-0.2": 2.52, "-0.1": 4.09, "+0.1": 5.81, "+0.2": 4.81}, "conductivity_over_the_bulk's_if_all_states_had_one_lifetime": 0.407}}, "density_of_states_at_the_chemical_potential_per_eV_and_atom_of_the_conductor": 0.565, "the_bulk's_density_of_states": 0.338, "work_function_eV": 4.39, "excess_energy_eV_per_atom": 0.276, "excess_energy_per_nominal_surface_J_m2": 1.8}, "PBEsol+SOC": {"lengths_scaled_by": 0.9975, "ballistic_conductance_along": {"[1-210]": {"in_quanta_of_2e2_over_h_per_nm_of_width": 3.7, "per_area_of_the_cross_section_per_fOhm_m2": 0.24, "the_bulk's_per_fOhm_m2": 0.372, "over_the_bulk's": 0.646, "quanta_with_the_chemical_potential_shifted_by_eV": {"-0.2": 3.66, "-0.1": 3.71, "+0.1": 4.05, "+0.2": 3.8}, "conductivity_over_the_bulk's_if_all_states_had_one_lifetime": 0.318}, "[0001]": {"in_quanta_of_2e2_over_h_per_nm_of_width": 5.22, "per_area_of_the_cross_section_per_fOhm_m2": 0.339, "the_bulk's_per_fOhm_m2": 0.337, "over_the_bulk's": 1.01, "quanta_with_the_chemical_potential_shifted_by_eV": {"-0.2": 2.78, "-0.1": 4.11, "+0.1": 4.98, "+0.2": 4.45}, "conductivity_over_the_bulk's_if_all_states_had_one_lifetime": 0.342}}, "density_of_states_at_the_chemical_potential_per_eV_and_atom_of_the_conductor": 0.51, "the_bulk's_density_of_states": 0.339}}, "agreement_on_the_conductance_per_area": {"[1-210]": {"range_across_methods_as_percent_of_their_mean": 9, "it_is": "below the bulk's in every method"}, "[0001]": {"range_across_methods_as_percent_of_their_mean": 13, "it_is": "within 3% of the bulk's in at least one method"}}, "inside_the_film": {"about": "In r²SCAN. The shares of the conductance along [1-210] weigh each state by its projections on the atoms' spheres, which favour d orbitals.", "layers": 17, "spacings_of_the_top_layers_in_the_bulk_and_here_A": [[0.656, 0.539], [0.76, 0.661], [0.76, 0.675]], "percent_of_the_conductance_by_layer_from_the_top": [["Si2", 7.6], ["Si", 1.4], ["Ta2", 19.3], ["Si", 1.6], ["Si2", 1.6], ["Ta", 8.6], ["Si2", 1.7], ["Si", 1.1], ["Ta2", 14.2], ["Si", 1.1], ["Si2", 1.7], ["Ta", 8.6], ["Si2", 1.6], ["Si", 1.6], ["Ta2", 19.3], ["Si", 1.4], ["Si2", 7.6]]}, "structure_in_r²SCAN": {"repeat_A": [[4.7827, 0.0, 0.0], [0.0, 6.5561, 0.0]], "currents'_directions": {"[1-210]": [1.0, 0.0, 0.0], "[0001]": [0.0, 1.0, 0.0]}, "atoms_A": [["Si", 6.118, 3.025, 7.711], ["Si", 3.447, 5.716, 7.711], ["Si", 4.783, 7.649, 8.251], ["Ta", 3.633, 3.311, 8.911], ["Ta", 1.15, 5.43, 8.911], ["Si", 2.391, 7.649, 9.587], ["Si", 3.52, 5.482, 10.318], ["Si", 1.262, 3.26, 10.318], ["Ta", 4.783, 7.649, 11.015], ["Si", 3.528, 3.27, 11.607], ["Si", 1.255, 5.471, 11.607], ["Si", 2.391, 7.649, 12.296], ["Ta", 1.196, 3.298, 13.05], ["Ta", 3.587, 5.443, 13.05], ["Si", 4.783, 7.649, 13.804], ["Si", 5.92, 5.471, 14.493], ["Si", 3.646, 3.27, 14.493], ["Ta", 2.391, 7.649, 15.085], ["Si", 5.912, 3.26, 15.782], ["Si", 3.654, 5.482, 15.782], ["Si", 4.783, 7.649, 16.513], ["Ta", 3.542, 3.311, 17.189], ["Ta", 1.241, 5.43, 17.189], ["Si", 2.391, 7.649, 17.849], ["Si", 3.727, 5.716, 18.389], ["Si", 1.056, 3.025, 18.389]]}, "run_times": ["r²SCAN relaxation of a bulk crystal, in VASP, 4 runs (2 to 9 atoms): 14 to 241 s each on 16 vCPUs (AMD EPYC, Intel Xeon).", "r²SCAN bands of a bulk crystal, in VASP (9 atoms): 383 s on 32 vCPUs (Intel Xeon).", "PBEsol relaxation of a bulk crystal, in VASP, 4 runs (2 to 9 atoms): 5 to 92 s each on 16 vCPUs (AMD EPYC, Intel Xeon).", "PBEsol bands of a bulk crystal, in VASP (9 atoms): 187 s on 32 vCPUs (AMD EPYC).", "RPBE relaxation of a bulk crystal, in VASP, 4 runs (2 to 9 atoms): 10 to 143 s each on 16 vCPUs (AMD EPYC, Intel Xeon).", "RPBE bands of a bulk crystal, in VASP (9 atoms): 181 s on 32 vCPUs (AMD EPYC).", "PBEsol bands with spin–orbit coupling of a bulk crystal, in VASP (9 atoms): 596 s on 32 vCPUs (AMD EPYC).", "PBEsol relaxation of a film, in VASP, 2 runs (26 atoms): 623 to 2,045 s each on 32 vCPUs (AMD EPYC, Intel Xeon).", "r²SCAN relaxation of a film, in VASP (26 atoms): 1,008 s on 32 vCPUs (Intel Xeon).", "r²SCAN single point of a film, in VASP, 2 runs (26 atoms): 1,729 to 2,044 s each on 32 vCPUs (AMD EPYC).", "r²SCAN bands of a film, in VASP (26 atoms): 2,250 s on 32 vCPUs (AMD EPYC).", "r²SCAN single point of a bulk crystal, in VASP, 2 runs (2 to 9 atoms): 27 to 400 s each on 16 vCPUs (AMD EPYC, Intel Xeon).", "PBEsol bands of a film, in VASP (26 atoms): 865 s on 32 vCPUs (AMD EPYC).", "PBEsol single point of a bulk crystal, in VASP, 2 runs (2 to 9 atoms): 9 to 136 s each on 16 vCPUs (Intel Xeon).", "RPBE bands of a film, in VASP (26 atoms): 873 s on 32 vCPUs (Intel Xeon).", "RPBE single point of a bulk crystal, in VASP, 2 runs (2 to 9 atoms): 9 to 171 s each on 16 vCPUs (AMD EPYC).", "PBEsol bands with spin–orbit coupling of a film, in VASP (26 atoms): 3,121 s on 32 vCPUs (AMD EPYC)."]}